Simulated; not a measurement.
{"material": "amorphous SiO₂/largely crystalline HfO₂ with an oxide layer of Ge, at 10.9×10¹⁴ cations/cm²", "family": "thinner and thicker dipole layers between amorphous silica and largely crystalline hafnia", "design": {"dopant": "Ge", "codopant": null, "share": 50, "cations": 12}, "added_cations_1e14_per_cm2": {"Ge": 10.88}, "method": "Learned potentials made this structure. NEP89 quenched the two films, and PET-MAD relaxed them, and then, with every mass set to 25 u, melted the middle of the stack at 5000 K, held it at 3200 K for 4.5 ps, cooled it to 1400 K in 9 ps and then to 100 K, and relaxed it. r²SCAN at 500 eV (PAW, Γ point, dipole correction) then relaxed it for up to 12 steps, towards 0.12 eV/Å. Atoms tagged 0 stayed where the potentials put them, and those tagged 2 moved as one body. The undoped stacks' and crystalline oxides' values were calculated beforehand in the DFT code, with the same PAW files. A threshold shift is the vacuum step of a blank, which is the same stack with a layer of HfO₂, less this stack's. The blank's layer has as many cations as this one. What HSE06 adds to the blank is taken from a blank with eight. No cell was tested for whether bonds still join the silica to the hafnia.", "check_against_measurements": "At this dose the method failed its check. With La, Al and Y, mean shifts from the blank were 0.37 V off, where predicting no shift gives 0.29, though the three came out in the measured order. From the stack with no layer, which wasn't the check's zero, they were 0.20 V off. The measured values were interpolated or scaled from other doses, and the other elements and quantities are unchecked at this one. No measured shift was compared for Ge.", "limits": "There is no silicon channel, gate metal or fixed charge, and the layer was put at the interface by hand. The potentials have no explicit long-range electrostatics. PET-MAD's energies favour large dipoles more than r²SCAN's do, so it probably exaggerates differences between layers. The slab's free faces can set its gap. The melt's height is fixed by an assumed volume for each oxide, which the added thickness mostly repeats.", "note": "This is one small glass. Its step scatters from glass to glass by 0.6 to 1.2 V, depending on the layer, so only the mean of many is a prediction. A state's shares are as the DFT code divides it among the atoms, and another division would give other shares.", "zero_of_the_shifts": "The blank only adds HfO₂ to HfO₂, which should shift nothing, yet its vacuum step lies 0.41 ± 0.05 V from that of the stack with no layer, for an unknown cause. So the zero of these shifts is unsure by about that much, and those from the blank were mostly more negative than the measured ones. This layer's mean shift is negative from the blank and positive from the stack with no layer, so the calculation doesn't show which way it moves a threshold.", "threshold_shift_of_all_cells_V": {"mean": -0.323, "standard_error": 0.074, "cells": 127, "mean_from_the_stack_with_no_layer": 0.088}, "r2SCAN": {"vacuum_step_hafnia_less_silica_eV": -0.574, "slab_gap_eV": 3.306, "highest_filled_state_shares": {"O": 0.95, "Si": 0.0, "Hf": 0.05, "Ge": 0.0}, "lowest_empty_state_shares": {"O": 0.6, "Si": 0.01, "Hf": 0.08, "Ge": 0.3}, "threshold_shift_V": -0.495, "largest_force_left_eV_per_angstrom": 0.067, "dopants": {"Ge": {"effective_coordination_number": 4.03, "oxygen_bond_angstrom": 1.757, "share_of_its_oxygens_on_Si": 0.18, "share_of_its_oxygens_on_Hf": 0.61}}, "Si_O_Si_bridges": 44, "oxygens_on_one_Si": 8, "O_O_bonds": 0}, "HSE06_on_that_structure": {"vacuum_step_hafnia_less_silica_eV": -0.596, "slab_gap_eV": 4.378}, "structure_from_the_learned_potentials": {"cell_angstrom": [10.5, 10.5, 30.0], "elements": "O O Si O Si O Si O O O O Si O Si O O Si O O O O O O Si O O O O Si O O O Si Si Si O O Si O O Si O Si O O Si Si O O Si O Si Si O Si Si O O O O O O O O O O O Si O O Si Si O O Hf Hf O O O Hf Hf O O O O Hf Hf O Hf O Hf Hf O O O O O O O Hf Hf O O O O O O O O O Hf Hf O O O Hf Hf O O Hf O Hf O O O O Hf O Hf Hf O Hf Hf O O O O O Hf O Hf O O O O O Ge O O O O O O Ge O O O O O O O Ge O Ge Ge Ge Ge O O O O Ge O O Ge Ge Ge Ge O O", "tags": "000011001110110101010000001100001000010110110011101011110100011001001010111221221112122122212111212211112111122112121222212221112221122212121221111111111111111111111111111111111111", "positions_angstrom": [[2.664, 7.051, 7.282], [5.564, 3.476, 7.753], [6.219, 0.589, 6.783], [2.446, 10.055, 8.693], [3.444, 2.988, 11.688], [5.799, 0.826, 10.141], [6.163, 3.412, 6.252], [1.375, 8.033, 5.249], [9.714, 9.107, 11.509], [6.686, 6.359, 9.753], [0.156, 0.018, 9.559], [8.824, 4.387, 7.071], [4.509, 3.409, 12.869], [5.882, 4.062, 13.453], [7.292, 1.156, 7.895], [0.429, 6.879, 12.036], [5.41, 6.345, 5.759], [4.135, 7.088, 9.637], [6.736, 7.254, 5.45], [8.312, 0.409, 10.35], [0.376, 8.959, 7.5], [8.032, 5.595, 7.751], [9.531, 3.603, 8.311], [0.558, 3.048, 8.333], [3.46, 4.846, 8.331], [6.916, 9.828, 6.049], [7.044, 4.26, 12.335], [4.177, 3.444, 10.297], [0.179, 8.973, 5.902], [4.008, 6.889, 5.065], [3.392, 2.081, 8.353], [5.607, 4.732, 5.435], [0.534, 2.871, 11.377], [7.649, 8.38, 6.241], [3.836, 6.4, 8.209], [9.908, 4.815, 5.93], [5.872, 1.86, 5.786], [9.797, 0.12, 10.891], [5.21, 6.528, 7.358], [1.058, 8.098, 9.854], [8.111, 3.186, 11.714], [7.77, 8.082, 7.851], [5.549, 7.28, 10.423], [9.192, 6.99, 9.867], [9.162, 8.438, 5.603], [3.307, 0.58, 7.731], [7.943, 6.791, 8.829], [10.478, 7.907, 14.595], [9.662, 3.732, 11.602], [0.934, 4.253, 5.825], [1.895, 3.495, 12.071], [4.21, 3.451, 8.617], [7.25, 1.329, 9.555], [8.123, 2.0, 12.816], [1.031, 9.38, 8.877], [5.583, 10.027, 11.089], [0.987, 2.714, 5.203], [5.309, 6.936, 11.978], [1.383, 4.032, 7.354], [1.86, 5.415, 5.191], [4.829, 0.07, 7.479], [1.027, 2.937, 9.835], [7.546, 2.795, 10.219], [2.594, 0.757, 6.276], [7.766, 3.491, 6.271], [9.334, 7.768, 18.725], [0.278, 0.039, 5.396], [2.464, 6.873, 5.662], [6.196, 8.766, 10.294], [0.528, 1.597, 7.585], [10.29, 7.731, 10.8], [1.073, 1.298, 6.055], [6.072, 7.608, 17.797], [2.019, 7.18, 21.489], [9.202, 5.16, 20.508], [2.435, 8.721, 24.514], [0.965, 8.724, 23.121], [1.687, 1.355, 16.988], [8.936, 8.732, 22.913], [2.437, 1.719, 24.514], [9.474, 8.672, 20.607], [9.944, 0.045, 21.202], [6.652, 2.446, 17.558], [1.29, 10.472, 24.935], [10.022, 1.938, 18.827], [2.436, 5.217, 24.512], [10.353, 3.47, 23.398], [10.127, 3.518, 21.316], [7.69, 5.222, 24.498], [3.734, 6.97, 24.884], [5.099, 6.971, 23.408], [6.199, 2.871, 19.535], [3.733, 10.47, 24.889], [6.205, 10.3, 18.594], [2.267, 3.42, 20.99], [4.054, 9.516, 11.362], [8.936, 1.721, 22.916], [7.264, 1.234, 20.408], [0.968, 5.22, 23.115], [5.097, 10.471, 23.411], [2.618, 5.394, 21.074], [4.34, 3.393, 16.515], [4.964, 10.389, 21.215], [1.641, 9.401, 12.77], [3.682, 8.725, 22.928], [8.714, 10.001, 14.261], [7.358, 6.089, 19.635], [5.039, 3.165, 21.163], [0.914, 6.428, 17.015], [6.212, 8.722, 23.115], [5.1, 3.47, 23.408], [3.345, 1.849, 20.896], [7.889, 3.584, 20.214], [6.214, 1.719, 23.122], [0.776, 5.384, 19.883], [10.355, 6.971, 23.397], [2.919, 8.817, 20.866], [8.987, 6.974, 24.866], [6.544, 10.469, 24.933], [7.689, 8.722, 24.5], [8.94, 5.223, 22.913], [5.381, 6.534, 19.511], [1.289, 3.471, 24.935], [8.985, 10.474, 24.876], [3.686, 1.718, 22.928], [10.06, 10.122, 17.244], [0.498, 8.522, 17.775], [1.081, 8.802, 19.596], [7.691, 1.72, 24.504], [10.351, 10.474, 23.401], [3.734, 3.467, 24.884], [3.6, 1.468, 17.101], [9.224, 1.872, 20.654], [6.214, 5.222, 23.114], [6.544, 3.475, 24.929], [1.292, 6.968, 24.929], [4.75, 6.828, 21.3], [8.984, 3.473, 24.869], [7.975, 6.556, 17.649], [3.686, 5.217, 22.928], [8.086, 1.296, 14.649], [0.968, 1.722, 23.119], [6.546, 6.973, 24.928], [7.816, 7.364, 13.415], [4.102, 1.854, 18.943], [3.745, 6.034, 16.533], [1.168, 7.795, 13.338], [4.269, 10.13, 16.812], [0.067, 1.315, 11.732], [5.612, 5.495, 14.164], [1.998, 3.998, 17.673], [9.81, 6.907, 21.346], [5.404, 8.301, 14.554], [5.14, 9.124, 17.908], [9.461, 1.982, 15.929], [8.414, 7.77, 16.169], [7.048, 5.158, 16.571], [6.487, 3.143, 14.724], [6.208, 10.248, 12.584], [6.351, 0.497, 15.272], [4.182, 8.428, 19.24], [3.653, 4.727, 17.729], [7.477, 8.826, 20.536], [5.459, 10.024, 14.179], [0.686, 5.081, 18.179], [6.093, 7.044, 13.528], [3.053, 10.369, 12.504], [5.295, 4.584, 18.574], [2.183, 8.552, 16.62], [3.362, 5.785, 19.22], [2.329, 0.167, 21.001], [6.205, 3.671, 16.436], [3.125, 1.391, 11.682], [2.39, 6.884, 14.23], [8.773, 8.307, 14.57], [10.417, 1.318, 17.246], [2.387, 6.973, 15.987], [6.458, 10.179, 20.326], [3.807, 0.133, 14.08], [9.421, 5.02, 18.245]]}, "structure_after_r2SCAN": {"cell_angstrom": [10.5, 10.5, 30.0], "elements": "O O Si O Si O Si O O O O Si O Si O O Si O O O O O O Si O O O O Si O O O Si Si Si O O Si O O Si O Si O O Si Si O O Si O Si Si O Si Si O O O O O O O O O O O Si O O Si Si O O Hf Hf O O O Hf Hf O O O O Hf Hf O Hf O Hf Hf O O O O O O O Hf Hf O O O O O O O O O Hf Hf O O O Hf Hf O O Hf O Hf O O O O Hf O Hf Hf O Hf Hf O O O O O Hf O Hf O O O O O Ge O O O O O O Ge O O O O O O O Ge O Ge Ge Ge Ge O O O O Ge O O Ge Ge Ge Ge O O", "tags": "000011001110110101010000001100001000010110110011101011110100011001001010111221221112122122212111212211112111122112121222212221112221122212121221111111111111111111111111111111111111", "positions_angstrom": [[2.664, 7.051, 7.282], [5.564, 3.476, 7.753], [6.219, 0.589, 6.783], [2.446, 10.055, 8.693], [3.372, 2.99, 11.654], [5.78, 0.85, 10.132], [6.163, 3.412, 6.252], [1.375, 8.033, 5.249], [9.658, 9.098, 11.474], [6.654, 6.38, 9.74], [0.158, 0.024, 9.574], [8.824, 4.387, 7.071], [4.436, 3.365, 12.838], [5.794, 4.061, 13.395], [7.292, 1.156, 7.895], [0.362, 6.864, 12.002], [5.41, 6.345, 5.759], [4.11, 7.124, 9.614], [6.736, 7.254, 5.45], [8.298, 0.426, 10.328], [0.376, 8.959, 7.5], [8.032, 5.595, 7.751], [9.531, 3.603, 8.311], [0.558, 3.048, 8.333], [3.46, 4.846, 8.331], [6.916, 9.828, 6.049], [6.964, 4.28, 12.286], [4.146, 3.457, 10.29], [0.179, 8.973, 5.902], [4.008, 6.889, 5.065], [3.392, 2.081, 8.353], [5.607, 4.732, 5.435], [0.48, 2.879, 11.376], [7.649, 8.38, 6.241], [3.836, 6.4, 8.209], [9.908, 4.815, 5.93], [5.872, 1.86, 5.786], [9.77, 0.122, 10.888], [5.21, 6.528, 7.358], [1.031, 8.098, 9.844], [8.047, 3.209, 11.683], [7.77, 8.082, 7.851], [5.521, 7.312, 10.405], [9.172, 6.963, 9.844], [9.162, 8.438, 5.603], [3.307, 0.58, 7.731], [7.919, 6.788, 8.822], [10.36, 8.002, 14.512], [9.605, 3.742, 11.583], [0.934, 4.253, 5.825], [1.836, 3.508, 12.074], [4.21, 3.451, 8.617], [7.232, 1.342, 9.546], [8.028, 2.015, 12.763], [1.026, 9.387, 8.879], [5.534, 10.049, 11.071], [0.987, 2.714, 5.203], [5.226, 6.962, 11.94], [1.383, 4.032, 7.354], [1.86, 5.415, 5.191], [4.829, 0.07, 7.479], [1.001, 2.931, 9.841], [7.516, 2.82, 10.176], [2.594, 0.757, 6.276], [7.766, 3.491, 6.271], [9.089, 7.732, 18.636], [0.278, 0.039, 5.396], [2.464, 6.873, 5.662], [6.176, 8.793, 10.29], [0.528, 1.597, 7.585], [10.25, 7.727, 10.771], [1.073, 1.298, 6.055], [5.82, 7.602, 17.652], [1.745, 7.183, 21.352], [8.915, 5.173, 20.385], [2.136, 8.728, 24.376], [0.665, 8.731, 22.982], [1.464, 1.331, 16.871], [8.636, 8.739, 22.775], [2.138, 1.726, 24.375], [9.216, 8.676, 20.49], [9.66, 0.056, 21.073], [6.442, 2.436, 17.469], [0.99, 10.479, 24.796], [9.796, 1.964, 18.727], [2.137, 5.224, 24.373], [10.054, 3.477, 23.26], [9.831, 3.533, 21.185], [7.39, 5.23, 24.36], [3.435, 6.977, 24.746], [4.8, 6.978, 23.27], [5.93, 2.859, 19.437], [3.434, 10.477, 24.751], [5.916, 10.292, 18.461], [1.955, 3.394, 20.859], [3.997, 9.542, 11.283], [8.637, 1.728, 22.778], [6.992, 1.218, 20.273], [0.668, 5.227, 22.977], [4.798, 10.478, 23.273], [2.292, 5.376, 20.952], [4.12, 3.377, 16.38], [4.684, 10.372, 21.07], [1.566, 9.4, 12.662], [3.382, 8.732, 22.79], [8.559, 10.037, 14.195], [7.077, 6.094, 19.498], [4.74, 3.167, 21.033], [0.665, 6.393, 16.876], [5.912, 8.73, 22.977], [4.801, 3.477, 23.27], [3.049, 1.843, 20.758], [7.603, 3.587, 20.097], [5.914, 1.726, 22.983], [0.49, 5.382, 19.737], [10.055, 6.979, 23.259], [2.65, 8.813, 20.726], [8.687, 6.982, 24.728], [6.244, 10.476, 24.795], [7.389, 8.73, 24.362], [8.64, 5.23, 22.775], [5.091, 6.534, 19.372], [0.99, 3.478, 24.797], [8.685, 10.481, 24.738], [3.386, 1.725, 22.789], [9.808, 10.136, 17.152], [0.217, 8.507, 17.652], [0.813, 8.811, 19.462], [7.392, 1.727, 24.366], [10.052, 10.481, 23.263], [3.434, 3.474, 24.746], [3.371, 1.458, 16.954], [8.942, 1.879, 20.536], [5.914, 5.23, 22.976], [6.245, 3.482, 24.791], [0.992, 6.976, 24.791], [4.488, 6.857, 21.156], [8.685, 3.48, 24.731], [7.723, 6.563, 17.546], [3.386, 5.224, 22.79], [7.91, 1.324, 14.599], [0.668, 1.73, 22.981], [6.246, 6.98, 24.79], [7.692, 7.373, 13.378], [3.824, 1.835, 18.801], [3.523, 6.012, 16.462], [1.066, 7.825, 13.286], [4.035, 10.119, 16.641], [0.016, 1.324, 11.738], [5.472, 5.488, 14.085], [1.739, 3.977, 17.536], [9.537, 6.906, 21.219], [5.256, 8.3, 14.509], [4.876, 9.107, 17.757], [9.284, 2.019, 15.844], [8.311, 7.784, 16.103], [6.802, 5.169, 16.464], [6.371, 3.137, 14.662], [6.098, 10.271, 12.583], [6.207, 0.488, 15.262], [3.901, 8.409, 19.078], [3.398, 4.681, 17.619], [7.225, 8.832, 20.382], [5.313, 10.027, 14.168], [0.408, 5.047, 18.035], [5.975, 7.048, 13.504], [2.968, 10.38, 12.407], [5.044, 4.555, 18.449], [1.963, 8.532, 16.589], [3.096, 5.73, 19.116], [2.046, 0.157, 20.889], [5.986, 3.668, 16.367], [3.023, 1.403, 11.584], [2.258, 6.905, 14.184], [8.647, 8.349, 14.51], [10.205, 1.322, 17.164], [2.17, 6.962, 15.94], [6.181, 10.166, 20.185], [3.678, 0.16, 13.993], [9.145, 4.998, 18.091]]}, "run_times": ["melt and quench of 2 cells with the learned potential PET-MAD, 64 runs (180 atoms): 3,212 to 9,440 s each on 4 vCPUs (AMD EPYC, Intel Xeon).", "r²SCAN relaxation, 128 runs (180 atoms): 86 to 940 s each on 16 vCPUs (AMD EPYC, Intel Xeon).", "HSE06 single point, 4 runs (180 atoms): 495 to 1,134 s each on 16 vCPUs (AMD EPYC)."]}